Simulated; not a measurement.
{"title": "The resistivity that dilute Si adds to Al3Zr", "method": "Plane-wave PAW DFT in our DFT code, at 570 eV with a Fermi–Dirac smearing of 0.1 eV. In a small cell of 72 sites, r²SCAN relaxed each defect from one or more shaken starts with no symmetry, and the lowest end was searched for lower electronic and magnetic states in each functional but LAK, which is run without spin, and only where r²SCAN finds no moment. A moment that gains under 0.01 eV is dropped. That form, and up to two within 0.2 eV of it, were then relaxed with their symmetry held in a large cell of 200 sites at the crystal's own lattice, which chose between them. The resistivity is that of a lone defect in the infinite metal, to all orders in the large cell's self-consistent potential (on 3×3×3 k-points), and is averaged over its equivalent sites and orientations. One at.% is one defect for each 100 of the crystal's atoms. PBEsol, RPBE and LAK take the same structure, scaled to their own volume of the crystal. It's the cold, dilute limit, with no phonons, clusters or Kondo effect, and with no spin–orbit coupling unless that is named.", "our tests": "In our r²SCAN tests on about ten symmetric defects in six good metals, a denser mesh or a smearing of 0.04 eV changed the resistivity by at most 2%, and a cell of half the size by at most 4% (or 5% for one very weak scatterer). On 28 impurities' places, about twice as many fresh starts of the same kinds found nothing lower by more than about 0.01 eV, but other kinds of start often did. The functionals' spread is no bound on the error. Where H, B, C, N, O, F, P, S, Cl or Ar stands for a host atom, it was also searched from farther off that site. That found a lower form or pair at about one site in five, as their records say. Other guests had that search only in a few roomy hosts. About 600 of the searched sites also had a wider search in VASP, which led to a still lower form or pair at about 4% of them, so some of the rest probably have one too.", "lab check": "This method passed its lab check on elemental metals. The main method differed from the measured residual resistivities of 67 solutes and vacancies, in 12 elemental metals, by 30% on average, where our limit for passing is 35%. The 6 vacancies were off by a factor of 1.6 on average (5 too high), and the 12 solutes in cobalt by a factor of 1.6 on average (11 too low). The worst was a magnetic solute, too low by a factor of 4.9 in r²SCAN, but within a quarter in three other functionals. The main method differed from 6 less certain values, among them Ru's only two, by a factor of 2.3 on average. We found no measurement for Rh, Ir or a compound.", "host": {"formula": "Al3Zr", "structure": "D023", "space group": "I4/mmm (139)", "a, b and c in r²SCAN, Å": [4.002, 4.002, 17.221]}, "defects": [{"defect": "Si on the Zr site", "the added resistivity in the dilute limit, in µΩ·cm per at.%, as a mean over directions": {"r²SCAN": 24.2, "PBEsol": 23.9, "RPBE": 23.9, "LAK": 23.5}, "the methods' range, as % of their mean": 3, "that resistivity along each axis, in r²SCAN": {"a": 17.9, "c": 36.8}, "that resistivity from the small cell, in r²SCAN": {"relaxed": 24.0, "with the host's atoms left on their sites": 21.8}, "the relaxed defect, in r²SCAN": {"nearest atoms' distances from it, Å (and those of their sites in the perfect crystal)": ["4 Al at 2.68 (2.63)", "4 Al at 2.77 (2.86)", "4 Al at 3.20 (3.27)"], "largest move of a host atom, Å": 0.11, "distance from the site's middle, Å": 0.55, "swelling of the crystal at a fixed number of sites, Å³, from the stress": -1.5, "Bader charge, e": -1.74, "host atoms' median Bader charges, e": {"Zr": 0.82}}, "search": {"starts": 1}, "doubts": ["Some of these results are doubtful; see the notes after them."], "notes_on_the_results": {"doubts": ["In r²SCAN it lies 0.2 eV above two separate defects, Si on the Al site 4e and Al on the Zr site, so it's probably only metastable against parting into those."]}}, {"defect": "Si on the Al site 4c", "the added resistivity in the dilute limit, in µΩ·cm per at.%, as a mean over directions": {"r²SCAN": 1.68, "PBEsol": 1.65, "RPBE": 1.71, "LAK": 1.75}, "the methods' range, as % of their mean": 6, "that resistivity along each axis, in r²SCAN": {"a": 1.01, "c": 3.02}, "that resistivity from the small cell, in r²SCAN": {"relaxed": 1.85, "with the host's atoms left on their sites": 2.22}, "the relaxed defect, in r²SCAN": {"nearest atoms' distances from it, Å (and those of their sites in the perfect crystal)": ["4 Zr at 2.81 (2.86)", "4 Al at 2.83 (2.83)", "4 Al at 2.99 (2.95)"], "largest move of a host atom, Å": 0.05, "swelling of the crystal at a fixed number of sites, Å³, from the stress": -3.7, "Bader charge, e": -1.55, "host atoms' median Bader charges, e": {"Zr": 0.82}}, "search": {"starts": 1}}, {"defect": "Si on the Al site 4d", "the added resistivity in the dilute limit, in µΩ·cm per at.%, as a mean over directions": {"r²SCAN": 2.25, "PBEsol": 2.2, "RPBE": 2.31, "LAK": 2.32}, "the methods' range, as % of their mean": 5, "that resistivity along each axis, in r²SCAN": {"a": 1.1, "c": 4.56}, "that resistivity from the small cell, in r²SCAN": {"relaxed": 2.29, "with the host's atoms left on their sites": 1.96}, "the relaxed defect, in r²SCAN": {"nearest atoms' distances from it, Å (and those of their sites in the perfect crystal)": ["4 Al at 2.82 (2.83)", "4 Zr at 2.97 (3.02)", "4 Al at 2.98 (2.93)"], "largest move of a host atom, Å": 0.05, "swelling of the crystal at a fixed number of sites, Å³, from the stress": -3.8, "Bader charge, e": -1.49, "host atoms' median Bader charges, e": {"Zr": 0.82}}, "search": {"starts": 1}}, {"defect": "Si on the Al site 4e", "the added resistivity in the dilute limit, in µΩ·cm per at.%, as a mean over directions": {"r²SCAN": 3.36, "PBEsol": 3.33, "RPBE": 3.45, "LAK": 3.42}, "the methods' range, as % of their mean": 4, "that resistivity along each axis, in r²SCAN": {"a": 2.36, "c": 5.37}, "that resistivity from the small cell, in r²SCAN": {"relaxed": 3.44, "with the host's atoms left on their sites": 3.08}, "the relaxed defect, in r²SCAN": {"nearest atoms' distances from it, Å (and those of their sites in the perfect crystal)": ["4 Zr at 2.76 (2.83)", "4 Al at 2.84 (2.81)", "4 Al at 3.09 (3.07)"], "largest move of a host atom, Å": 0.07, "distance from the site's middle, Å": 0.19, "swelling of the crystal at a fixed number of sites, Å³, from the stress": -3.2, "Bader charge, e": -1.42, "host atoms' median Bader charges, e": {"Zr": 0.82}}, "search": {"starts": 1}}], "where it sits": {"about": "Each place's energy over the lowest one's, in eV, with any host atom that it replaces returned to the crystal. Vibrations are left out, and this doesn't say how much dissolves. The energies depend on the host's chemical potentials, and are given at the two outer bounds, where one of its own point defects costs nothing. A compound that forms a second phase first can stop an eV or more short of either. A functional is left out if those defects lack it, or if in it they would form by themselves. A place that is lowest at both bounds is lowest at any composition, and otherwise these don't settle it.", "at the bound that is rich in Al": {"on the Zr site": {"r²SCAN": 0.23, "PBEsol": 0.19, "RPBE": 0.13}, "on the Al site 4c": {"r²SCAN": 0.05, "PBEsol": 0.04, "RPBE": 0.06}, "on the Al site 4d": {"r²SCAN": 0.22, "PBEsol": 0.19, "RPBE": 0.2}, "on the Al site 4e": {"r²SCAN": 0.0, "PBEsol": 0.0, "RPBE": 0.0}}, "at the bound that is rich in Zr": {"on the Zr site": {"r²SCAN": 3.97, "PBEsol": 3.66, "RPBE": 3.39}, "on the Al site 4c": {"r²SCAN": 0.05, "PBEsol": 0.04, "RPBE": 0.06}, "on the Al site 4d": {"r²SCAN": 0.22, "PBEsol": 0.19, "RPBE": 0.2}, "on the Al site 4e": {"r²SCAN": 0.0, "PBEsol": 0.0, "RPBE": 0.0}}, "halfway between those": {"on the Zr site": {"r²SCAN": 2.1, "PBEsol": 1.92, "RPBE": 1.76}, "on the Al site 4c": {"r²SCAN": 0.05, "PBEsol": 0.04, "RPBE": 0.06}, "on the Al site 4d": {"r²SCAN": 0.22, "PBEsol": 0.19, "RPBE": 0.2}, "on the Al site 4e": {"r²SCAN": 0.0, "PBEsol": 0.0, "RPBE": 0.0}}}, "series": ["The resistivity of Si in place of an atom in conductors for wiring", "The resistivity of foreign atoms on the Zr site of Al3Zr", "The resistivity of foreign atoms on the Al site 4c of Al3Zr", "The resistivity of foreign atoms on the Al site 4d of Al3Zr", "The resistivity of foreign atoms on the Al site 4e of Al3Zr"], "structures, in r²SCAN": {"crystal": {"primitive vectors, Å": [[0.0, -4.0022, 0.0], [-4.0022, 0.0, 0.0], [2.0011, -2.0011, -8.6106]], "atoms, Å": ["Zr -2.0011 -2.0011 -6.5657", "Zr 0 -4.0022 -2.0449", "Al -2.0011 0 0", "Al 0 -2.0011 0", "Al 0 -2.0011 -4.3053", "Al -2.0011 -4.0022 -4.3053", "Al -2.0011 -2.0011 -2.1613", "Al 0 -4.0022 -6.4493"], "supercell, in primitive vectors": [[2, -2, 1], [-2, -3, -1], [3, 2, -1]]}, "Si on the Zr site": {"place in the crystal, Å": [-2.001, -2.001, -6.566], "nearest atoms, from there": ["Si 0 0 0.547", "Al -1.928 -1.928 0.085", "Al 1.928 -1.928 0.085", "Al -1.928 1.928 0.085", "Al 1.928 1.928 0.085", "Al 1.933 0 -1.997", "Al -1.933 0 -1.997", "Al 0 -1.933 -1.997", "Al 0 1.933 -1.997", "Al -2.054 0 2.276", "Al 2.054 0 2.276", "Al 0 -2.054 2.276", "Al 0 2.054 2.276", "Zr -4.021 0 0.001", "Zr 4.021 0 0.001", "Zr 0 -4.021 0.001", "Zr 0 4.021 0.001", "Zr 0 0 -4.113", "Al 0 0 4.418", "Al 1.984 3.984 -2.038", "Al 3.984 1.984 -2.038", "Al 3.984 -1.984 -2.038", "Al -1.984 3.984 -2.038", "Al 1.984 -3.984 -2.038", "Al -3.984 1.984 -2.038", "Al -1.984 -3.984 -2.038", "Al -3.984 -1.984 -2.038"]}, "Si on the Al site 4c": {"place in the crystal, Å": [-2.001, 0.0, 0.0], "nearest atoms, from there": ["Si 0 0 0", "Zr 1.96 0 2.01", "Zr -1.96 0 -2.01", "Zr -1.96 0 2.01", "Zr 1.96 0 -2.01", "Al -1.983 -2.016 0", "Al 1.983 -2.016 0", "Al -1.983 2.016 0", "Al 1.983 2.016 0", "Al 0 -2.025 -2.197", "Al 0 2.025 2.197", "Al 0 -2.025 2.197", "Al 0 2.025 -2.197", "Al -3.995 0 0", "Al 3.995 0 0", "Al 0 -4.015 0", "Al 0 4.015 0", "Al 0 0 4.305", "Al 0 0 -4.305", "Zr -2.001 -4.003 -2.044", "Zr 2.001 -4.003 -2.044", "Zr 2.001 4.003 2.044", "Zr -2.001 4.003 -2.044", "Zr -2.001 4.003 2.044", "Zr 2.001 -4.003 2.044", "Zr -2.001 -4.003 2.044", "Zr 2.001 4.003 -2.044"]}, "Si on the Al site 4d": {"place in the crystal, Å": [0.0, -2.001, -4.305], "nearest atoms, from there": ["Si 0 0 0", "Al 1.993 -1.993 0", "Al -1.993 -1.993 0", "Al 1.993 1.993 0", "Al -1.993 1.993 0", "Zr 1.97 0 -2.228", "Zr -1.97 0 -2.228", "Zr 0 -1.97 2.228", "Zr 0 1.97 2.228", "Al 2.018 0 2.186", "Al -2.018 0 2.186", "Al 0 -2.018 -2.186", "Al 0 2.018 -2.186", "Al -4.008 0 -0.001", "Al 4.008 0 -0.001", "Al 0 -4.008 0.001", "Al 0 4.008 0.001", "Al 0 0 4.306", "Al 0 0 -4.306", "Al -3.997 -1.995 -2.144", "Al 3.997 -1.995 -2.144", "Al 1.995 -3.997 2.144", "Al -1.995 -3.997 2.144", "Al -3.997 1.995 -2.144", "Al 1.995 3.997 2.144", "Al 3.997 1.995 -2.144", "Al -1.995 3.997 2.144"]}, "Si on the Al site 4e": {"place in the crystal, Å": [-2.001, -2.001, -2.161], "nearest atoms, from there": ["Si 0 0 0.189", "Zr -1.953 -1.953 0.115", "Zr 1.953 -1.953 0.115", "Zr -1.953 1.953 0.115", "Zr 1.953 1.953 0.115", "Al -1.997 0 -2.163", "Al 1.997 0 -2.163", "Al 0 -1.997 -2.163", "Al 0 1.997 -2.163", "Al -2.003 0 2.201", "Al 0 2.003 2.201", "Al 2.003 0 2.201", "Al 0 -2.003 2.201", "Al -3.999 0 -0.004", "Al 3.999 0 -0.004", "Al 0 -3.999 -0.004", "Al 0 3.999 -0.004", "Al 0 0 4.35", "Zr 0 0 -4.403"]}}, "run_times": ["r²SCAN relaxation of the perfect crystal in our DFT code (8 atoms): 19 s on 8 vCPUs (AMD EPYC).", "r²SCAN relaxations from several starts, without symmetry, in our DFT code, 4 runs (72 atoms): 234 to 707 s each on 16 vCPUs (AMD EPYC, AMD EPYC 9R45, Intel Xeon, Intel Xeon 6975P-C).", "r²SCAN search for lower electronic states in our DFT code, 4 runs (72 atoms): 158 to 416 s each on 16 vCPUs (AMD EPYC, Intel Xeon, Intel Xeon 6975P-C).", "PBEsol stresses of the perfect crystal, for its volume, in our DFT code (8 atoms): 44 s on 8 vCPUs (AMD EPYC).", "PBEsol search for lower electronic states in our DFT code, 4 runs (72 atoms): 111 to 176 s each on 16 vCPUs (AMD EPYC 9755, Intel Xeon 6975P-C).", "RPBE stresses of the perfect crystal, for its volume, in our DFT code (8 atoms): 45 s on 8 vCPUs (AMD EPYC).", "RPBE search for lower electronic states in our DFT code, 4 runs (72 atoms): 109 to 202 s each on 16 vCPUs (AMD EPYC 9755, Intel Xeon, Intel Xeon 6975P-C).", "r²SCAN relaxation in our DFT code, 4 runs (200 atoms): 186 to 295 s each on 16 vCPUs (Intel Xeon, Intel Xeon 6975P-C).", "r²SCAN residual resistivity in our DFT code, 12 runs (72 to 200 atoms): 103 to 1,046 s each on 16 vCPUs (AMD EPYC 9755, AMD EPYC 9R45, Intel Xeon, Intel Xeon 6975P-C, Intel Xeon Platinum 8488C).", "PBEsol residual resistivity in our DFT code, 4 runs (200 atoms): 166 to 382 s each on 16 vCPUs (AMD EPYC 9R45, Intel Xeon 6975P-C, Intel Xeon Platinum 8488C).", "RPBE residual resistivity in our DFT code, 4 runs (200 atoms): 373 to 545 s each on 16 vCPUs (AMD EPYC 9755, Intel Xeon, Intel Xeon 6975P-C, Intel Xeon Platinum 8488C).", "LAK stresses of the perfect crystal, for its volume, in our DFT code (8 atoms): 39 s on 8 vCPUs (AMD EPYC).", "LAK residual resistivity in our DFT code, 4 runs (200 atoms): 207 to 777 s each on 16 vCPUs (AMD EPYC, AMD EPYC 9R45, Intel Xeon).", "r²SCAN single point on the perfect supercell in our DFT code, 2 runs (72 to 200 atoms): 9 to 32 s each on 16 vCPUs (AMD EPYC).", "PBEsol single point on the perfect supercell in our DFT code (200 atoms): 19 s on 16 vCPUs (AMD EPYC).", "RPBE single point on the perfect supercell in our DFT code (200 atoms): 23 s on 16 vCPUs (AMD EPYC).", "r²SCAN stresses of the perfect crystal, for its volume, in our DFT code (8 atoms): 35 s on 8 vCPUs (AMD EPYC)."]}